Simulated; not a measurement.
{"formula": "NaTl3Pa2Te6", "space_group": "C2/m", "property": "orbital make-up of the electronic states", "method": {"name": "r²SCAN+rVV10, with Löwdin's projections of the states", "program": "our DFT code", "known_error": "In our tests on 61 crystals, our DFT code and VASP agreed within 0.05 eV on a centre and 1 point on a share nine times in ten, but another choice of orbitals often changes a share by 10 to 60% of itself, and typically moves a centre by 0.1 eV, or by 0.3 for an early metal's d and 0.7 for a metal's p."}, "notes": ["Our DFT code projects the states on free atoms' orbitals, made orthogonal by Löwdin's method, and our own script averages over energy, so counts and shares are approximate.", "A shell's centre is the mean energy of the middle 80% of its filled states, over all its element's atoms, and its marks are the means around their 10% and 90% points. Its count includes its share of the bonds, so a formally empty shell has one too.", "In reality the 5f states of Pa are much changed by spin–orbit coupling and by correlation, which are left out, so their figures are only a rough guide.", "The shares of the highest filled and the lowest empty state are means over any states that are degenerate with them. Those within 0.3 eV can differ, since a flatter band nearby can outweigh that state.", "The rest of the states lies in shells that aren't named, such as most elements' outer s, or in no orbital, as between the atoms. Most metals' empty p shells aren't projected on, so their neighbours' counts and shares take in part of that weight.", "The d shell of Pa is wide enough to take in part of the neighbours' states, so its weight in the filled states can be too high.", "These states are calculated without spin–orbit coupling, which would split Te 5p and Tl 6p.", "The remaining notes are on the crystal's structure and ground state.", "Few compounds of Pa have been made, so a missing competing phase is likelier than usual.", "A partly filled 5f shell has several states in r²SCAN, and a calculation can end in one that is up to 0.1 eV per atom above the lowest, with another gap and another ranking of the magnetic orders.", "With moments on an open 5f shell, the gap in r²SCAN+rVV10 was typically one to two thirds of HSE06's in our tests, both without spin–orbit coupling, which may narrow them.", "With spin–orbit coupling a gap in r²SCAN+rVV10 is usually too narrow, so it needn't be nearer the real one than the gap without.", "r²SCAN+rVV10 can choose the wrong magnetic order, or give one to a crystal that really has none."], "caution": "The crystal's structure or ground state is in some doubt; see the notes after the results.", "structure": {"cell": {"a": 20.767, "b": 4.505, "c": 9.571, "beta": 108.67}, "sites": [["Na", "2a", 0, 0, 0], ["Tl", "2c", 0, 0, 0.5], ["Tl", "4i", 0.3447, 0, 0.1754], ["Pa", "4i", 0.3368, 0, 0.6805], ["Te", "4i", 0.17, 0, 0.1032], ["Te", "4i", 0.1749, 0, 0.5572], ["Te", "4i", 0.4856, 0, 0.7544]], "relaxed_in": "r²SCAN+rVV10", "starting_structure": "a calculated one from the Alexandria database"}, "values": {"filled_shells": {"Tl 6s": {"electrons_per_atom": 1.9, "centre_eV": -5.11, "lower_mark_eV": -6.2, "upper_mark_eV": -1.4}, "Tl 6p": {"electrons_per_atom": 1.0, "centre_eV": null, "lower_mark_eV": null, "upper_mark_eV": -1.6}, "Pa 6d": {"electrons_per_atom": 2.5, "centre_eV": null, "lower_mark_eV": null, "upper_mark_eV": -1.5}, "Pa 5f": {"electrons_per_atom": 1.8, "centre_eV": -0.65, "lower_mark_eV": -2.4, "upper_mark_eV": 0.0}, "Te 5s": {"electrons_per_atom": 1.7, "centre_eV": -10.81, "lower_mark_eV": -11.6, "upper_mark_eV": -9.2}, "Te 5p": {"electrons_per_atom": 4.4, "centre_eV": -2.31, "lower_mark_eV": -4.1, "upper_mark_eV": -1.1}}, "shares_within_0.3_eV_of_the_valence_band_top_percent": {"Pa 5f": 98, "Te 5p": 1}, "shares_within_0.3_eV_of_the_conduction_band_bottom_percent": {"Pa 5f": 79, "Pa 6d": 11, "Tl 6p": 4, "Te 5p": 3, "the rest": 2}, "shares_of_the_highest_filled_state_percent": {"Pa 5f": 98, "Te 5p": 1}, "shares_of_the_lowest_empty_state_percent": {"Pa 5f": 76, "Pa 6d": 13, "Tl 6p": 8, "Te 5p": 1, "the rest": 2}}, "ground_state": {"method": "r²SCAN+rVV10", "program": "our DFT code", "energy_above_hull_meV_per_atom": 38, "magnetic_order": "antiferromagnetic"}, "notes_on_the_results": {"notes": ["Part of Tl 6p lies far down, among the s bands, which pull its lower mark down to −10.9 eV, and can pull its centre too, which comes out at −4.04 eV, so neither is given as a value.", "Part of Pa 6d lies far down, among the s bands, which pull its lower mark down to −10.5 eV, and can pull its centre too, which comes out at −3.51 eV, so neither is given as a value.", "Energies are from the valence-band top, and states are counted down to −12 eV, or −17 for Tl 6s, Tl 6p, Pa 6d, Te 5s and Te 5p. A shell may have gaps between its marks, so its centre is a mean and needn't be a level. Weight in a distant band can pull a mark far out, and the centre too.", "The remaining notes are on the crystal's structure and ground state.", "The ground state's moments on protactinium are the spins alone, without the orbital moments that spin–orbit coupling brings. The real moments on protactinium, and their order, may be quite different, or they may vanish.", "The ground state's band edges weren't searched for again with spin–orbit coupling, so its gap with that may be too wide."]}, "run_times": {"this_property": ["Our DFT code, r²SCAN+rVV10 single point with density of states (24 atoms, 48 k-points, 252-point k-mesh for the density of states, spin-polarised): 13 min on 32 vCPUs (AMD EPYC)."]}}